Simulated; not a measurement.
{"formula": "Mn4SnH2Si4B2O18", "space_group": "P-1", "property": "magnetic ground state among collinear orders", "method": {"name": "r²SCAN+U (U = 1.7 eV on Mn)", "program": "dft", "known_error": "On oxides and halides with a U in our tests, it told rightly whether a magnet has a net moment or is an antiferromagnet in 158 of 184, missed measured ordered moments by 0.3 μB on average, and gave an order to 10 of 11 that really have none. Its competing phases and elements may have used one too. Put on one zero, their energies agreed within 0.13 meV per atom in nine of ten, but about one magnetic run in fifty ended in another state."}, "notes": ["The moments are spins alone, and a site's is that within a sphere whose radius is about 0.4 of its atom's shortest bond.", "A label such as Mn1 counts that element's sites, in the structure's order.", "The values with spin–orbit coupling rest on a further run, with no atom moved and the spins started along c. All the others leave it out.", "In our tests on oxides of divalent Mn or Ni, the gap in r²SCAN with a U was mostly too narrow, by up to 1.8 eV."], "caution": "Some of these results are doubtful; see the notes after them.", "structure": {"cell": {"a": 6.99, "b": 7.37, "c": 7.678, "alpha": 78.27, "beta": 62.97, "gamma": 76.93}, "sites": [["Mn", "2i", 0.0415, 0.2878, 0.2638], ["Mn", "2i", 0.4547, 0.7234, 0.7357], ["Sn", "1a", 0, 0, 0], ["H", "2i", 0.3291, 0.9516, 0.3412], ["Si", "2i", 0.246, 0.6743, 0.2226], ["Si", "2i", 0.3168, 0.3269, 0.7572], ["B", "2i", 0.1795, 0.1239, 0.5686], ["O", "2i", 0.0239, 0.7472, 0.4101], ["O", "2i", 0.1464, 0.9571, 0.709], ["O", "2i", 0.1574, 0.2204, 0.963], ["O", "2i", 0.2495, 0.55, 0.734], ["O", "2i", 0.2507, 0.8052, 0.0223], ["O", "2i", 0.2824, 0.4552, 0.2065], ["O", "2i", 0.2815, 0.0839, 0.3606], ["O", "2i", 0.3332, 0.2291, 0.5765], ["O", "2i", 0.4354, 0.7254, 0.2639]], "relaxed_in": "r²SCAN+U (U = 1.7 eV on Mn)", "starting_structure": "a measured one from the Crystallography Open Database"}, "values": {"magnetic_order": "ferrimagnetic", "kind_of_order_is_decided_in_this_method": true, "net_moment_μB_per_formula_unit": 0.0, "site_moments_μB": {"Mn1": 4.23, "Mn2": -4.24}, "with_spin_orbit": {"sizes_of_spin_moments_μB": {"Mn": 4.23}}, "without_it_on_the_same_k_points": {"sizes_of_spin_moments_μB": {"Mn": 4.23}}, "list_of_orders": [{"order": "spins opposed in all of the Mn1–Mn2 pairs at 3.49 Å, all of the Mn1–Mn1 pairs at 4.76 Å, none of the Mn2–Mn2 pairs at 4.82 Å and all of the Mn1–Mn1 pairs at 5.02 Å", "energy_meV_per_magnetic_atom": -4.6}, {"order": "the ground state's order (spins opposed in all of the Mn1–Mn2 pairs at 3.49 Å, none of the Mn1–Mn1 pairs at 4.76 Å, none of the Mn2–Mn2 pairs at 4.82 Å and none of the Mn1–Mn1 pairs at 5.02 Å)", "energy_meV_per_magnetic_atom": -4.6}, {"order": "spins opposed in all of the Mn1–Mn2 pairs at 3.49 Å, all of the Mn1–Mn1 pairs at 4.76 Å, all of the Mn2–Mn2 pairs at 4.82 Å and all of the Mn1–Mn1 pairs at 5.02 Å", "energy_meV_per_magnetic_atom": -4.6}, {"order": "parallel spins", "energy_meV_per_magnetic_atom": 0}]}, "ground_state": {"method": "r²SCAN+U", "program": "dft", "energy_above_hull_meV_per_atom": 0}, "notes_on_the_results": {"notes": ["By their coarse meshes of k-points, the list's energies can be several meV off.", "Its opposed Mn moments are equal, as in an antiferromagnet, and it counts as ferrimagnetic only because no symmetry relates their sites. Spins are opposed in all of the Mn1–Mn2 pairs at 3.49 Å and in all at 3.51 Å.", "This is the lowest state found from 34 collinear starts. The list's distances and energies, per Mn, are from rougher runs with fewer k-points, on the structure relaxed from parallel spins. With the full k-points, and relaxed only where that promised a gain, this state lies 4.6 meV per Mn below parallel spins. Relaxing this order promised next to no gain, so its structure is the one to which the parallel start relaxed. The list leaves out further states, from −4.6 up."]}}